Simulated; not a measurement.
{"formula": "NaBaB9O15", "space_group": "R3c", "property": "band gap", "method": {"name": "HSE06, without phonons or spin–orbit coupling, but for the values that name the coupling", "program": "dft"}, "structure": {"cell": {"a": 11.117, "c": 17.438}, "sites": [["Na", "6a", 0, 0, -0.0001], ["Ba", "6a", 0, 0, 0.2202], ["B", "18b", 0.0557, 0.453, 0.0477], ["B", "18b", 0.1074, 0.3368, 0.7739], ["B", "18b", 0.1211, 0.3865, 0.1653], ["O", "18b", 0.0107, 0.256, 0.1598], ["O", "18b", 0.0837, 0.4078, 0.389], ["O", "18b", 0.0961, 0.5373, 0.9856], ["O", "18b", 0.1515, 0.4817, 0.1061], ["O", "18b", 0.2083, 0.434, 0.2265]], "relaxed_in": "r²SCAN", "starting_structure": "a calculated one from the Materials Project"}, "values": {"band_gap_eV": 7.31, "gap_type": "direct", "valence_top_at": "Γ", "conduction_bottom_at": "Γ", "least_direct_gap_eV": 7.31, "band_gap_with_spin_orbit_eV": 7.31}, "ground_state": {"method": "r²SCAN", "program": "dft", "energy_above_hull_meV_per_atom": 0, "band_gap_eV": 6.11, "magnetic_order": "none"}, "notes_on_the_results": {"notes": ["Spin–orbit coupling doesn't change the gap in r²SCAN on this structure, and so is taken not to change HSE06's."], "on_the_method": {"known_error": "In our tests on 19 crystals other than halides to which it gave over 6 eV, HSE06 missed the measured gap, mostly an edge of absorption, by 0.65 eV on average, and was usually too narrow."}}, "run_times": {"this_property": ["HSE06 single point with band energies (52 atoms, 3×3×3 k-mesh, bands at 3 k-points): 1.9 min on 16 vCPUs (AMD EPYC).", "r²SCAN+SOC single point with band energies (52 atoms, 3×3×3 k-mesh, with a search for the band edges over many further k-points): 2.4 min on 16 vCPUs (AMD EPYC).", "Together these used 68 vCPU-minutes.", "Of these, the runs added for a study of the band edges with spin–orbit coupling (methods run: r²SCAN+SOC) used 38 vCPU-minutes.", "A calculation may also rest on runs that weren't added for it."]}}